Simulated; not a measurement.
{"formula": "Sc2(SO4)3", "space_group": "R-3c", "property": "Seebeck coefficient against doping and temperature", "of": {"carriers": "electrons"}, "method": {"name": "Boltzmann equation at a constant relaxation time, on r²SCAN's bands with spin–orbit coupling", "program": "The DFT code and BoltzTraP2 26.3.1", "known_error": "In our only tests with gaps over 1 eV in r²SCAN, on three oxides and TiCoSb, whose gaps reach 2.2 eV, it fell short of all 14 measured coefficients, typically by a third."}, "notes": ["BoltzTraP2 interpolated the bands from 16 k-points that symmetry leaves distinct, and misses further points near the edges by about 7 meV.", "Each mass is that of one parabolic band with as many electrons and the same conductivity or Seebeck coefficient.", "The values without an axis are for grains of all orientations side by side.", "While one sign of carrier conducts, the coefficient depends on how the relaxation time changes with energy, and not on its length. The second set of values has scattering in proportion to the density of states, which in doped crystals missed measurements by more, nearly always falling short, and sometimes had the wrong sign.", "Doping only moves the Fermi level in the static crystal's bands, which is crude at 10²¹ per cm³. Phonon drag and polarons are left out, and whether the crystal can be so doped or so heated isn't calculated.", "The remaining notes are on the crystal's structure and ground state.", "The gap in r²SCAN is typically 20 to 30% too narrow, by our tests."], "caution": "Some of these results are doubtful; see the notes after them.", "structure": {"cell": {"a": 8.791, "c": 22.628}, "sites": [["Sc", "12c", 0, 0, 0.1438], ["S", "18e", 0.2865, 0, 0.25], ["O", "36f", 0.0284, 0.206, 0.9084], ["O", "36f", 0.0286, 0.2055, 0.1974]], "relaxed_in": "r²SCAN", "starting_structure": "a measured one from the Crystallography Open Database"}, "values": {"net_doping_per_cm3": [1e+18, 1e+19, 1e+20, 1e+21], "seebeck_coefficient_microvolt_per_K": {"300 K": [-742, -543, -346, -154], "600 K": [-837, -639, -441, -247], "900 K": [-878, -680, -482, -285]}, "seebeck_coefficient_with_scattering_by_density_of_states_microvolt_per_K": {"300 K": [-705, -506, -308, -116], "600 K": [-818, -619, -422, -232], "900 K": [-875, -676, -478, -284]}, "seebeck_coefficient_by_axis_microvolt_per_K": {"a": {"300 K": [-741, -543, -345, -153], "600 K": [-840, -641, -443, -250], "900 K": [-883, -685, -486, -290]}, "c": {"300 K": [-742, -544, -346, -155], "600 K": [-834, -635, -437, -243], "900 K": [-872, -674, -475, -278]}}, "conductivity_over_relaxation_time_1e18_per_ohm_m_s": {"300 K": [0.0021, 0.021, 0.2, 1.6], "600 K": [0.0011, 0.011, 0.1, 0.97], "900 K": [0.00081, 0.0081, 0.081, 0.78]}, "conductivity_over_relaxation_time_by_axis_1e18_per_ohm_m_s": {"a": {"300 K": [0.0017, 0.017, 0.16, 1.3], "600 K": [0.00087, 0.0086, 0.086, 0.79], "900 K": [0.00068, 0.0068, 0.067, 0.65]}, "c": {"300 K": [0.0028, 0.028, 0.28, 2.2], "600 K": [0.0015, 0.015, 0.14, 1.3], "900 K": [0.0011, 0.011, 0.11, 1.0]}}, "fermi_level_above_the_conduction_band_bottom_eV": {"300 K": [-0.19, -0.13, -0.07, 0.0], "600 K": [-0.42, -0.31, -0.19, -0.06], "900 K": [-0.67, -0.49, -0.31, -0.13]}, "conductivity_mass_in_electron_masses": {"300 K": [14, 14, 14, 18], "600 K": [27, 27, 27, 29], "900 K": [35, 35, 35, 36]}, "seebeck_mass_in_electron_masses": {"300 K": [6.8, 6.8, 6.8, 6.3], "600 K": [7.1, 7.1, 7.1, 7.2], "900 K": [6.6, 6.6, 6.5, 6.5]}, "highest_power_factor_over_relaxation_time_1e10_W_per_m_K2_s": {"300 K": 4.0, "600 K": 5.9, "900 K": 6.3}, "doping_at_that_power_factor_per_cm3": {"300 K": 6e+20, "600 K": 1e+21, "900 K": 1e+21}, "seebeck_coefficient_at_that_power_factor_microvolt_per_K": {"300 K": -197, "600 K": -247, "900 K": -285}, "gap_of_these_bands_eV": 5.06}, "ground_state": {"method": "r²SCAN", "program": "dft", "energy_above_hull_meV_per_atom": 0, "magnetic_order": "none"}, "notes_on_the_results": {"notes": ["The electrons are so heavy that they may hop rather than move in bands, which the calculation assumes.", "The bands have a gap of 5.06 eV, against a gap of 5.06 eV without spin–orbit coupling.", "Within 0.3 eV of their bottom, the conduction bands have minima at a point near k = (0.2, 0.2, 0) (one valley), at the zone-boundary point k = (0, 0, 1.5) (one valley, 0.02 eV higher), at Γ (one valley, 0.05 eV higher), at a point near k = (0.05, 0.27, 0.78) (6 valleys, 0.09 eV higher) and further off at other points. Here k is in the reciprocal axes of the conventional cell. Valleys with a barrier of under 15 meV between them count as one.", "The highest power factor is sought among the dopings of 10¹⁷ to 10²¹ per cm³ that give the coefficient the carriers' own sign, and leave the Fermi level within 0.5 eV of the gap. At 600 and 900 K it is still rising at one of those limits."]}, "run_times": {"this_property": ["r²SCAN+SOC single point with band energies, 2 runs (34 atoms, 25 k-points): 25 s (bands at 16 k-points) and 48 s (bands at 36 k-points) on 16 vCPUs (AMD EPYC).", "BoltzTraP2, band interpolation and Boltzmann transport (34 atoms, 30 bands, 16 irreducible k-points): 6 s on 4 vCPUs (AMD EPYC).", "BoltzTraP2, band interpolation and search for valleys (34 atoms, 30 bands, 16 irreducible k-points): 2 s on 4 vCPUs (AMD EPYC).", "Together these used 20 vCPU-minutes."]}}